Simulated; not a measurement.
{"formula": "Pu2RuPb", "space_group": "P4/mmm", "property": "magnetic ground state among collinear orders", "method": {"name": "r²SCAN", "program": "dft", "known_error": "On compounds of Ce, Yb and the actinides in our tests, it told rightly whether a magnet has a net moment or is an antiferromagnet in 29 of 41, and gave moments to 30 of 43 that have no magnetic order."}, "notes": ["The moments are spins alone, and a site's is that within a sphere whose radius is about 0.4 of its atom's shortest bond.", "The values with spin–orbit coupling rest on a further run, with no atom moved and the spins started along c. All the others leave it out. A small change in an actinide's spin doesn't show that the coupling matters little.", "A partly filled 5f shell has several states in r²SCAN, and a calculation can end in one that is up to 0.1 eV per atom above the lowest, with another gap and another ranking of the magnetic orders. In our tests, r²SCAN's volumes for metals with moments on plutonium ran from 6% too small to 10% too large.", "The moments on plutonium are the spins alone, without the orbital moment, which opposes the spin and is usually as large or larger. The real moments on plutonium, and their order, may be quite different, and in many such metals they vanish. With five 5f electrons plutonium's real moment is about 1 μB at most, and with six it is zero, so a larger spin here doesn't mean a larger real moment.", "The fillings of the 5f orbitals in these states weren't compared, so some of the difference between them may not be a coupling of the spins.", "DFT can miss strong correlation in the 5f bands of plutonium, so the real states at the Fermi level may be quite different.", "r²SCAN can give a metal moments that are too large, or that the real one lacks, and can choose the wrong order."], "caution": "Some of these results are doubtful; see the notes after them.", "structure": {"cell": {"a": 3.318, "c": 8.736}, "sites": [["Pu", "2g", 0, 0, 0.2011], ["Ru", "1c", 0.5, 0.5, 0], ["Pb", "1d", 0.5, 0.5, 0.5]], "relaxed_in": "r²SCAN", "starting_structure": "a calculated one from the Open Quantum Materials Database"}, "values": {"magnetic_order": "antiferromagnetic", "kind_of_order_is_decided_in_this_method": true, "net_moment_μB_per_formula_unit": 0.0, "site_moments_μB": {"Pu": [4.78, -4.78]}, "with_spin_orbit": {"sizes_of_spin_moments_μB": {"Pu": 4.54}}, "without_it_on_the_same_k_points": {"sizes_of_spin_moments_μB": {"Pu": 4.78}}, "list_of_orders": [{"order": "spins opposed in 1/4 of the Pu–Pu pairs at 3.29 Å, none at 3.60 Å and none at 5.18 Å", "energy_meV_per_magnetic_atom": -4.7}, {"order": "parallel spins on Pu with Ru opposed", "energy_meV_per_magnetic_atom": 0}, {"order": "the ground state's order (spins opposed in half of the Pu–Pu pairs at 3.29 Å, all at 3.60 Å and none at 5.18 Å)", "energy_meV_per_magnetic_atom": 0.5}, {"order": "spins opposed in half of the Pu–Pu pairs at 3.29 Å, all at 3.60 Å and all at 5.18 Å", "energy_meV_per_magnetic_atom": 24}, {"order": "spins opposed in all of the Pu–Pu pairs at 3.29 Å, none at 3.60 Å and none at 5.18 Å", "energy_meV_per_magnetic_atom": 95}]}, "ground_state": {"method": "r²SCAN", "program": "dft", "energy_above_hull_meV_per_atom": 46}, "notes_on_the_results": {"notes": ["By their coarse meshes of k-points, the list's energies can be several meV off.", "Spins are opposed in half of the Pu–Pu pairs at 3.32 Å and in all at 3.51 Å. The spins form (101) layers 1.2 to 1.9 Å apart, two up and two down.", "This is the lowest state found from 14 collinear starts. The list's distances and energies, per Pu, are from rougher runs with fewer k-points, on the structure relaxed from parallel spins. With the two compared states relaxed and with the full k-points, this state lies 21 meV per Pu below the state whose large Pu spins are parallel. The order that is lowest in the list ends 6.7 meV per Pu above this one. The list leaves out further states, from +28 up.", "In its magnetic order, a distortion strains the crystal by up to 1.4%, which is averaged out in the structure that is given."]}}